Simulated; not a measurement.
{"series": "ZrO2 with 2 Ge on cation sites, in a cell of 32 formula units, as a (111) film", "what_changes": "the strain", "about": "These values are gathered from the members' own records, and the series may have further members that aren't given here. A pair of members is compared in the methods that have both. The methods disagree on it if two put it in opposite orders, each by more than any stated margin, and it's otherwise too close to tell if one is within that margin. Signs are counted likewise. A percentage is null where the mean size is within the margin. Agreement between methods doesn't show that they're right.", "quantities": [{"quantity": "the monoclinic (P2₁/c) phase's energy over that of the polar phase in the film's named orientation, in meV per formula unit"}, {"quantity": "the tetragonal (P4₂/nmc) phase's energy over that of the polar phase in the film's named orientation, in meV per formula unit"}, {"quantity": "the best-oriented polar phase's energy over that of the polar phase in the film's named orientation, in meV per formula unit"}, {"quantity": "the polar phase's gap, in eV", "methods_and_checks": ["DFT, from structures that the learned potential PET-MAD proposed. Each semilocal functional has its own relaxations, and any other method is a single point on those of r²SCAN+rVV10. A film is a bulk cell, strained from its own composition's stress-free polar phase. The gap counts a defect's level. The nearest checks against measurements follow. The HSE06 gap, against a film of Hf0.5Zr0.5O2: 6% too high on 1 value (mark 10%). This met our marks."], "agreement": {"margin": 0.03, "all methods": {"on_each_pair's_order": {"agree": 1, "disagree": 0, "too_close_to_tell": 9}}}}, {"quantity": "the barrier to uniform reversal by the tetragonal structure, in meV per formula unit"}, {"quantity": "the barrier to uniform reversal across the cation planes, in meV per formula unit"}, {"quantity": "the barrier on the lowest free path found, in meV per formula unit"}, {"quantity": "the polarisation that reverses by the tetragonal structure, in μC/cm²", "methods_and_checks": ["DFT, from structures that the learned potential PET-MAD proposed. Each semilocal functional has its own relaxations, and any other method is a single point on those of r²SCAN+rVV10. A film is a bulk cell, strained from its own composition's stress-free polar phase. The nearest checks against measurements follow, for r²SCAN+rVV10. The polarisation by the tetragonal route, against spontaneous ones inferred from Y-doped HfO2 films: 12% off on 3 values (mark 20%). This met our marks. That polarisation, against √3 times the remanent one of (111) HfO2 films with Ce, Y or Zr: 2.1 times as large on 5 values (mark 20%); the changes are 46% off; 2 of 2 go the right way. This missed our marks. A remanent value counts only the part of a film that is polar and switches."]}, {"quantity": "the polarisation that reverses across the cation planes, in μC/cm²", "methods_and_checks": ["DFT, from structures that the learned potential PET-MAD proposed. Each semilocal functional has its own relaxations, and any other method is a single point on those of r²SCAN+rVV10. A film is a bulk cell, strained from its own composition's stress-free polar phase. The nearest checks against measurements follow, for r²SCAN+rVV10. The polarisation by the tetragonal route, against spontaneous ones inferred from Y-doped HfO2 films: 12% off on 3 values (mark 20%). This met our marks. That polarisation, against √3 times the remanent one of (111) HfO2 films with Ce, Y or Zr: 2.1 times as large on 5 values (mark 20%); the changes are 46% off; 2 of 2 go the right way. This missed our marks. A remanent value counts only the part of a film that is polar and switches."]}]}